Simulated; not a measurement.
{"formula": "Ag2NiCr2Se6", "space_group": "C2/m", "property": "magnetic moments under pressure", "method": {"name": "r²SCAN, from cells of slightly less and more volume with the shape and atoms relaxed, at 0 K", "program": "dft", "known_error": "In our tests of r²SCAN on three strongly magnetic metals, the net moment's fall with pressure was within 12% of the measured one in two of them, but three times too small in YFe₂, and in 29 crystals whose d ln m/d ln V was 1 or more, another meta-GGA found no magnetic order in half, and typically differed by a factor of two in the rest."}, "notes": ["The remaining notes are on the crystal's structure and ground state.", "r²SCAN can give a metal moments that are too large, or that the real one lacks, and can choose the wrong order."], "caution": "Some of these results are doubtful; see the notes after them.", "values": {"log_moment_slope_with_log_volume": null, "hydrostatic_bulk_modulus_GPa": 51.1}, "structure": {"cell": {"a": 6.316, "b": 10.819, "c": 6.885, "beta": 106.41}, "sites": [["Ag", "4g", 0, 0.173, 0], ["Ni", "2c", 0, 0, 0.5], ["Cr", "4h", 0, 0.3341, 0.5], ["Se", "4i", 0.248, 0, 0.2923], ["Se", "8j", 0.2237, 0.1617, 0.7071]], "relaxed_in": "r²SCAN", "starting_structure": "a calculated one from the Alexandria database"}, "ground_state": {"method": "r²SCAN", "program": "dft", "energy_above_hull_meV_per_atom": 47, "magnetic_order": "antiferromagnetic"}, "notes_on_the_results": {"notes": ["With 2% less and more volume (steps of 0.02 in ln V), and the shape and atoms relaxed, in the same magnetic order, the pressure changes by +1.23 and −0.81 GPa, which is a bulk modulus of 51.1 GPa. Each 1% of volume changes a by 0.18%, b by 0.25% and c by 0.17%, and the angles too.", "The integral of the spin density's size, which is 0.66 μB per atom, changes by +0.56% when squeezed and by +0.42% when stretched. Those make no single slope, as where the spin state changes. The squeezed side alone gives a d ln m/d ln V of −0.28 and the stretched side 0.21, and neither counts as a result.", "The remaining notes are on the crystal's structure and ground state.", "The ground state's bands, in r²SCAN, touch or overlap only slightly, and that functional can close a real gap."]}, "run_times": {"this_property": ["r²SCAN relaxation in a fixed cell, 9 runs (22 atoms, 224 k-points, spin-polarised): from 85 s (3 steps) to 4.8 min (5 steps) on 16 vCPUs, summing to 29 min."]}}